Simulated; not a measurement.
{"material": "amorphous Si₈₁Y₁₄Al₅ oxynitride with 19% N", "nominal_atomic_percent": {"Al": 1.82, "N": 12.07, "O": 51.43, "Si": 29.57, "Y": 5.11}, "how_its_cells_were_made": "The learned potential PET-MAD-S 1.6 cooled 6 melts of about 100 atoms (starting temperature 4100 to 4300 K) at 89 to 94 K/ps, with its pressure corrected to DFT's, to 45% of their starting temperature, and then to 300 K in a few ps. VASP, in r²SCAN+rVV10 without spin, then relaxed each glass's atoms and volume at 0 K. Springs kept the hot anions from pairing. So fast a quench leaves more disorder than a real glass has, and the composition may really crystallise or unmix.", "cell": "Number 5 of 6. One cell's values scatter about the glass's.", "atoms_in_the_cell": {"Al": 2, "N": 13, "O": 53, "Si": 31, "Y": 5}, "structure": {"method": "A learned potential's quench, last relaxed in r²SCAN+rVV10 by our DFT code.", "cubic_cell_side_angstrom": 11.129, "positions_angstrom": {"Al": [[8.96, 10.17, 10.58], [8.35, 0.05, 5.02]], "N": [[8.95, 5.29, 3.39], [6.17, 7.34, 6.73], [8.19, 7.51, 4.72], [6.91, 6.64, 0.4], [9.95, 7.89, 2.84], [6.4, 9.5, 2.69], [9.44, 10.87, 3.65], [2.39, 2.47, 5.69], [8.87, 0.86, 6.63], [7.09, 3.19, 3.17], [1.1, 7.52, 1.05], [7.12, 9.85, 5.6], [4.44, 3.07, 7.58]], "O": [[4.29, 0.58, 6.39], [6.47, 1.19, 9.65], [8.67, 10.36, 8.79], [4.01, 5.18, 4.87], [10.71, 0.96, 8.62], [0.74, 1.92, 10.92], [4.18, 4.21, 2.34], [5.61, 7.29, 9.28], [10.56, 6.39, 5.37], [10.76, 9.91, 7.2], [7.43, 4.03, 0.48], [7.13, 4.81, 5.42], [8.31, 5.27, 9.47], [3.18, 1.64, 9.75], [8.95, 2.94, 4.95], [2.31, 8.74, 9.27], [2.16, 10.92, 0.32], [1.35, 4.94, 6.35], [5.25, 2.68, 5.18], [4.77, 1.72, 2.8], [6.64, 0.67, 4.26], [1.82, 3.21, 8.28], [9.68, 0.68, 10.97], [0.21, 9.12, 4.78], [10.4, 5.37, 7.9], [0.99, 7.36, 7.28], [7.45, 9.84, 0.18], [2.32, 9.8, 6.26], [2.77, 0.3, 4.24], [4.61, 9.74, 4.72], [2.76, 2.22, 1.2], [0.58, 0.48, 5.56], [9.42, 5.62, 0.73], [0.28, 5.12, 2.36], [2.12, 6.12, 9.23], [7.42, 1.5, 1.07], [0.79, 1.9, 3.35], [5.29, 0.06, 0.66], [10.0, 3.26, 9.74], [3.69, 7.34, 7.51], [10.97, 2.82, 6.56], [3.98, 6.57, 11.1], [5.11, 8.67, 0.45], [10.01, 8.91, 0.08], [3.76, 4.21, 9.86], [5.2, 2.64, 0.43], [0.13, 9.86, 2.14], [9.45, 3.15, 1.84], [2.63, 6.21, 2.84], [1.98, 5.02, 0.51], [5.28, 6.51, 3.01], [5.24, 9.6, 8.1], [8.64, 3.42, 7.56]], "Si": [[3.47, 10.6, 5.45], [0.71, 10.06, 5.99], [1.58, 1.38, 4.62], [9.89, 4.78, 2.04], [7.23, 8.16, 5.83], [5.16, 8.02, 7.9], [6.13, 9.86, 1.07], [6.1, 10.14, 4.19], [0.23, 6.03, 6.74], [6.09, 1.34, 0.05], [9.39, 4.35, 8.67], [2.95, 5.46, 10.44], [9.77, 11.06, 7.8], [3.35, 3.01, 8.86], [5.93, 2.12, 3.82], [7.98, 5.46, 11.05], [9.56, 6.76, 4.16], [4.04, 5.54, 3.31], [7.78, 2.97, 1.62], [10.53, 1.74, 10.03], [9.4, 2.5, 6.45], [2.27, 1.33, 11.08], [10.84, 8.38, 1.35], [4.03, 2.24, 6.2], [8.01, 4.13, 4.31], [1.49, 6.02, 1.7], [1.36, 3.37, 6.73], [10.36, 9.48, 3.52], [4.18, 2.76, 1.68], [2.26, 7.47, 8.31], [5.5, 7.2, 10.87]], "Y": [[7.12, 7.3, 2.6], [5.32, 5.12, 6.44], [6.44, 0.13, 7.84], [10.57, 0.94, 2.06], [2.73, 8.91, 0.17]]}}, "density": {"method": "The volume that VASP's r²SCAN+rVV10 gave after the learned potential's quench.", "known_error": "It was 4% from the measured density (root mean square) in 45 oxide glasses and dense films.", "g_per_cm3": 2.89}, "thermal_conductivity": {"method": "Calculated by the harmonic theory of Allen and Feldman, in r²SCAN+rVV10 without spin, by our plane-wave PAW DFT code. That relaxed the cell's atoms again at its volume, to 0.003 eV/Å, and found its force constants by perturbation theory, at 500 eV and Γ. They were interpolated to 4×4×4 wavevectors, with the long-ranged forces of the Born charges. A mode's diffusivity sums its couplings to the others by the heat flux, and we gave that sum's delta function a Gaussian's standard deviation of 1.4 meV, which is four spacings of the lower half of the modes. The modes have Bose–Einstein statistics, and the structure is frozen at every temperature. Anharmonicity, the long free paths of sound waves, any electrons' heat and a film's interfaces are left out.", "known_error": "It usually reads low, and it failed its check on films. For about 55 bulk oxide glasses at room temperature, it gave a median 0.8 of the measured value, and 0.65 to 1.1 for eight in ten. About a quarter of those were measured as diffusivities, which we multiplied by our own heat capacities. For 19 oxide and nitride films the median was 0.8 too, but that range was 0.5 to 1.6, and it predicted the changes between one laboratory's films no better than assuming none. In–Zn and In–Ga–Zn oxides read 0.45 to 0.75, and no oxide of Hf or Zr could be checked. Other temperatures are nearly unchecked, and the cold values can be much lower still, as Si₃N₄'s was at 100 K.", "at_300_k_w_per_m_k": 0.872, "along_x_y_and_z_at_300_k_w_per_m_k": [0.883, 0.799, 0.933], "by_temperature_w_per_m_k": {"100 K": 0.414, "150 K": 0.588, "200 K": 0.712, "250 K": 0.803, "300 K": 0.872, "400 K": 0.967, "500 K": 1.03, "600 K": 1.07}}, "dielectric_response": {"method": "Perturbation theory in r²SCAN+rVV10 by our DFT code, on a shifted 2×2×2 mesh, with the ions' part from the harmonic modes at Γ. One soft mode can dominate that part in a cell.", "known_error": "These weren't themselves checked against measurements. In 356 oxide cells both constants were a median 2% above those of a method in VASP, whose static constant erred by about 25% against measured oxides. That one was 1.6 to 1.8 times too high for five of nine films with much La or Zr, and only 0.4 to 0.6 of the four highest measured constants, those of Nb₂O₅, SrTa₂O₆, LaLuO₃ and a bismuth borate.", "electronic_dielectric_constant": 2.77, "static_dielectric_constant": 6.62, "mean_born_charges_e": {"Al": 2.7, "N": -2.15, "O": -1.79, "Si": 3.23, "Y": 3.5}}, "run_times": ["r²SCAN+rVV10 relaxation, perturbation theory with a field and Allen–Feldman sums in our DFT code (104 atoms): 693 s on 16 vCPUs (AMD EPYC)."]}